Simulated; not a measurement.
{"material": "amorphous SiO₂/largely crystalline HfO₂ with an oxide layer of 75% Mo and 25% Ge", "family": "dipole layers between amorphous silica and largely crystalline hafnia", "design": {"dopant": "Ge", "codopant": "Mo", "share": 75}, "added_cations_1e14_per_cm2": {"Ge": 1.81, "Mo": 5.44}, "method": "Learned potentials made this structure. NEP89 quenched the two films, and PET-MAD relaxed them, and then, with every mass set to 25 u, melted the middle of the stack at 5000 K, held it at 3200 K for 4.5 ps, cooled it to 1400 K in 9 ps and then to 100 K, and relaxed it. r²SCAN at 500 eV (PAW, Γ point, dipole correction) then relaxed it for up to 12 steps, towards 0.12 eV/Å. Atoms tagged 0 stayed where the potentials put them, and those tagged 2 moved as one body. The undoped stacks' and crystalline oxides' values were calculated beforehand in the DFT code, with the same PAW files. A threshold shift is the vacuum step of a blank, which is the same stack with a layer of HfO₂, less this stack's.", "check_against_measurements": "This method missed its check: for six elements, differences between mean shifts were 0.32 V off, where 0.25 was allowed and predicting no change gives 0.44. That supports a large change's direction, and not its size. The other quantities are unchecked. No measured shift was compared for Ge. No measured shift was compared for Mo.", "limits": "There is no silicon channel, gate metal or fixed charge, and the layer was put at the interface by hand. The potentials have no explicit long-range electrostatics. PET-MAD's energies favour large dipoles more than r²SCAN's do, so it probably exaggerates differences between layers. The slab's free faces can set its gap. The melt's height is fixed by an assumed volume for each oxide, which the added thickness mostly repeats.", "note": "This is one small glass. Its step scatters from glass to glass by 0.6 to 1.2 V, depending on the layer, so only the mean of many is a prediction. A state's shares are as the DFT code divides it among the atoms, and another division would give other shares.", "zero_of_the_shifts": "The blank only adds HfO₂ to HfO₂, which should shift nothing, yet its vacuum step lies 0.26 ± 0.05 V from that of the stack with no layer, for an unknown cause. So the zero of these shifts is unsure by about that much, and those from the blank were mostly more negative than the measured ones. This layer's mean shift is negative from the blank and positive from the stack with no layer, so the calculation doesn't show which way it moves a threshold.", "threshold_shift_of_all_cells_V": {"mean": -0.179, "standard_error": 0.084, "cells": 123, "mean_from_the_stack_with_no_layer": 0.086}, "left_out_of_the_mean_because": "the gap was under 0.2 eV", "r2SCAN": {"vacuum_step_hafnia_less_silica_eV": -4.067, "slab_gap_eV": 0.058, "highest_filled_state_shares": {"O": 0.96, "Si": 0.04, "Hf": 0.0, "Mo": 0.0, "Ge": 0.0}, "lowest_empty_state_shares": {"O": 0.35, "Si": 0.0, "Hf": 0.04, "Mo": 0.6, "Ge": 0.0}, "threshold_shift_V": 3.319, "largest_force_left_eV_per_angstrom": 0.075, "dopants": {"Ge": {"effective_coordination_number": 3.91, "oxygen_bond_angstrom": 1.753, "share_of_its_oxygens_on_Si": 0.12, "share_of_its_oxygens_on_Hf": 0.25}, "Mo": {"effective_coordination_number": 4.2, "oxygen_bond_angstrom": 1.817, "share_of_its_oxygens_on_Si": 0.07, "share_of_its_oxygens_on_Hf": 0.52}}, "Si_O_Si_bridges": 47, "oxygens_on_one_Si": 3, "O_O_bonds": 0}, "structure_from_the_learned_potentials": {"cell_angstrom": [10.5, 10.5, 30.0], "elements": "O Si Si O Si Si O O O O O O O O Si Si O Si O O Si O Si O O O O O O O O O Si Si Si Si O Si O O O O O O O O O Si Si Si O O Si O Si Si Si O O Si O Si O O O O O O O O Si O O O O Hf O Hf Hf O O Hf O O Hf O O O O O O O O O Hf O O O O Hf Hf O Hf Hf Hf O O Hf O Hf O O Hf Hf Hf O Hf O Hf Hf O Hf O O O O O O O O O O O O Hf O O Hf O O Hf Hf O O O O O Mo O O O O O Mo Ge O Ge O O O O Mo O Mo Mo O O Mo O O O O O O", "tags": "001111010100100111101010100001111000001110011111100001000101111000001001212112212111211222221112121212211222212222211212111111122121111222211212111111111111111111111111111111", "positions_angstrom": [[3.792, 8.636, 7.516], [7.759, 6.128, 5.783], [9.877, 0.955, 9.23], [8.423, 5.508, 15.437], [10.445, 8.738, 8.76], [1.771, 9.934, 10.834], [2.529, 9.743, 5.587], [4.075, 5.289, 9.708], [0.84, 8.974, 7.39], [9.662, 7.325, 8.844], [9.82, 1.981, 7.919], [0.315, 0.647, 5.899], [0.848, 8.786, 10.087], [5.934, 2.507, 5.493], [5.158, 8.145, 8.258], [5.677, 0.47, 11.638], [8.011, 3.338, 11.701], [3.162, 1.211, 8.951], [2.142, 5.296, 14.046], [5.305, 6.587, 7.875], [0.353, 0.635, 13.451], [7.894, 6.068, 7.394], [4.924, 5.445, 11.091], [7.062, 10.428, 5.447], [6.514, 3.06, 9.539], [6.581, 5.103, 5.335], [7.075, 1.338, 7.645], [5.059, 8.904, 5.21], [7.426, 7.683, 5.374], [4.995, 8.324, 9.824], [2.798, 8.71, 11.537], [6.097, 0.515, 10.074], [7.468, 4.114, 10.367], [0.003, 4.905, 5.922], [1.467, 10.311, 6.672], [2.9, 5.617, 5.716], [6.392, 8.9, 7.515], [5.436, 4.038, 5.8], [4.475, 4.094, 11.86], [4.592, 6.823, 11.863], [8.726, 1.412, 10.283], [0.161, 3.307, 5.769], [8.515, 2.015, 5.596], [6.516, 5.353, 10.814], [1.351, 0.052, 12.354], [0.764, 0.806, 10.037], [3.132, 2.583, 9.904], [8.333, 1.734, 11.814], [6.094, 1.611, 8.886], [7.073, 1.446, 6.027], [10.377, 5.223, 7.521], [4.625, 1.343, 8.224], [3.629, 8.592, 5.88], [8.681, 4.828, 9.536], [6.535, 8.962, 5.876], [9.963, 1.967, 6.299], [4.356, 5.309, 8.14], [8.453, 0.471, 16.455], [9.2, 5.596, 5.201], [3.615, 2.784, 11.448], [3.106, 0.005, 10.01], [4.336, 8.365, 11.327], [9.398, 9.976, 8.714], [1.372, 5.433, 5.248], [4.016, 4.548, 5.129], [2.956, 5.472, 7.342], [5.168, 4.098, 7.416], [2.117, 0.875, 7.746], [10.321, 4.212, 12.798], [3.246, 7.139, 5.309], [9.157, 5.873, 8.374], [7.016, 0.981, 12.399], [4.286, 7.415, 24.871], [4.428, 1.085, 20.573], [0.788, 10.229, 24.826], [6.11, 10.447, 20.751], [4.309, 9.111, 21.2], [0.788, 3.61, 23.336], [4.288, 8.861, 23.349], [4.454, 1.505, 11.959], [6.04, 5.024, 22.854], [2.647, 5.332, 20.737], [7.735, 6.403, 20.926], [9.667, 7.356, 19.626], [4.287, 3.609, 23.338], [0.633, 6.164, 17.342], [7.721, 1.179, 20.94], [6.04, 10.274, 22.864], [0.787, 4.975, 24.811], [7.785, 10.229, 24.825], [7.79, 4.976, 24.811], [2.538, 5.023, 22.855], [7.829, 3.914, 21.155], [6.762, 1.068, 18.668], [2.643, 10.296, 20.739], [7.785, 2.171, 24.867], [2.018, 1.497, 19.765], [7.785, 7.416, 24.869], [3.92, 1.923, 14.909], [6.037, 6.271, 24.441], [7.694, 7.719, 19.31], [4.286, 2.169, 24.869], [0.788, 8.863, 23.351], [9.562, 4.588, 17.125], [7.912, 2.748, 19.446], [2.538, 2.494, 23.054], [9.538, 7.748, 23.059], [7.788, 8.862, 23.35], [9.536, 10.275, 22.869], [6.043, 5.204, 20.72], [6.037, 7.748, 23.058], [2.537, 10.276, 22.866], [9.537, 6.27, 24.441], [9.536, 1.028, 24.45], [2.537, 6.271, 24.441], [3.983, 9.604, 14.987], [9.617, 5.617, 20.852], [0.788, 2.171, 24.866], [9.345, 10.391, 20.75], [6.037, 1.024, 24.448], [9.736, 4.354, 19.285], [1.03, 7.643, 18.894], [2.583, 9.05, 19.231], [9.897, 1.72, 19.833], [0.841, 3.849, 21.145], [5.981, 6.53, 19.137], [0.383, 8.902, 17.438], [9.536, 2.496, 23.055], [4.292, 10.227, 24.823], [6.036, 9.118, 19.268], [4.288, 4.975, 24.811], [8.648, 9.742, 18.942], [0.982, 6.468, 20.898], [0.722, 9.57, 21.084], [4.352, 7.777, 19.347], [9.538, 5.023, 22.853], [6.036, 2.496, 23.055], [7.786, 3.61, 23.336], [2.538, 7.749, 23.059], [4.259, 3.838, 21.193], [4.205, 2.681, 19.401], [2.537, 1.026, 24.449], [7.798, 9.072, 21.222], [0.788, 7.415, 24.87], [8.333, 3.15, 17.535], [9.49, 1.237, 12.83], [4.139, 1.62, 17.633], [3.865, 0.716, 16.06], [8.229, 6.09, 17.876], [5.286, 9.47, 12.09], [6.194, 7.53, 15.128], [4.363, 7.96, 17.314], [0.108, 9.98, 14.61], [7.143, 6.348, 16.315], [5.095, 8.624, 15.925], [0.484, 4.437, 15.521], [1.053, 9.362, 15.928], [0.922, 1.97, 14.286], [4.34, 6.403, 21.008], [2.727, 6.535, 19.05], [5.745, 10.276, 16.475], [0.836, 2.881, 19.442], [5.996, 3.612, 19.314], [1.147, 3.714, 13.654], [7.42, 10.24, 17.537], [2.579, 3.898, 19.222], [1.808, 7.784, 15.432], [1.767, 5.962, 15.792], [2.256, 3.088, 12.347], [0.603, 3.051, 17.737], [3.171, 5.458, 16.528], [5.959, 5.199, 16.57], [2.119, 0.245, 16.359], [7.412, 8.329, 17.211]]}, "structure_after_r2SCAN": {"cell_angstrom": [10.5, 10.5, 30.0], "elements": "O Si Si O Si Si O O O O O O O O Si Si O Si O O Si O Si O O O O O O O O O Si Si Si Si O Si O O O O O O O O O Si Si Si O O Si O Si Si Si O O Si O Si O O O O O O O O Si O O O O Hf O Hf Hf O O Hf O O Hf O O O O O O O O O Hf O O O O Hf Hf O Hf Hf Hf O O Hf O Hf O O Hf Hf Hf O Hf O Hf Hf O Hf O O O O O O O O O O O O Hf O O Hf O O Hf Hf O O O O O Mo O O O O O Mo Ge O Ge O O O O Mo O Mo Mo O O Mo O O O O O O", "tags": "001111010100100111101010100001111000001110011111100001000101111000001001212112212111211222221112121212211222212222211212111111122121111222211212111111111111111111111111111111", "positions_angstrom": [[3.792, 8.636, 7.516], [7.759, 6.128, 5.783], [9.86, 0.955, 9.214], [8.68, 5.597, 15.183], [10.442, 8.732, 8.748], [1.76, 9.952, 10.804], [2.529, 9.743, 5.587], [4.07, 5.299, 9.714], [0.84, 8.974, 7.39], [9.658, 7.324, 8.861], [9.82, 1.981, 7.919], [0.315, 0.647, 5.899], [0.842, 8.791, 10.086], [5.934, 2.507, 5.493], [5.158, 8.145, 8.258], [5.676, 0.456, 11.598], [7.97, 3.345, 11.7], [3.168, 1.217, 8.923], [2.22, 5.392, 13.745], [5.305, 6.587, 7.875], [0.338, 0.703, 13.371], [7.894, 6.068, 7.394], [4.92, 5.465, 11.084], [7.062, 10.428, 5.447], [6.482, 3.063, 9.556], [6.581, 5.103, 5.335], [7.075, 1.338, 7.645], [5.059, 8.904, 5.21], [7.426, 7.683, 5.374], [4.985, 8.317, 9.828], [2.79, 8.732, 11.536], [6.108, 0.504, 10.048], [7.451, 4.129, 10.353], [0.003, 4.905, 5.922], [1.467, 10.311, 6.672], [2.9, 5.617, 5.716], [6.392, 8.9, 7.515], [5.436, 4.038, 5.8], [4.486, 4.102, 11.858], [4.575, 6.83, 11.879], [8.706, 1.423, 10.262], [0.161, 3.307, 5.769], [8.515, 2.015, 5.596], [6.51, 5.371, 10.821], [1.374, 0.101, 12.333], [0.735, 0.806, 10.045], [3.15, 2.605, 9.852], [8.293, 1.747, 11.776], [6.093, 1.616, 8.868], [7.073, 1.446, 6.027], [10.377, 5.223, 7.521], [4.625, 1.343, 8.224], [3.629, 8.592, 5.88], [8.676, 4.828, 9.544], [6.535, 8.962, 5.876], [9.963, 1.967, 6.299], [4.356, 5.309, 8.14], [8.622, 0.646, 16.237], [9.2, 5.596, 5.201], [3.663, 2.796, 11.374], [3.096, 0.031, 10.007], [4.323, 8.366, 11.316], [9.389, 9.969, 8.721], [1.372, 5.433, 5.248], [4.016, 4.548, 5.129], [2.956, 5.472, 7.342], [5.168, 4.098, 7.416], [2.117, 0.875, 7.746], [10.318, 4.206, 12.629], [3.246, 7.139, 5.309], [9.157, 5.873, 8.374], [7.003, 0.965, 12.386], [4.557, 7.53, 24.606], [4.674, 1.17, 20.28], [1.059, 10.345, 24.562], [6.364, 10.536, 20.478], [4.581, 9.212, 20.939], [1.059, 3.725, 23.072], [4.559, 8.976, 23.084], [4.465, 1.512, 11.92], [6.311, 5.14, 22.59], [2.924, 5.4, 20.464], [7.988, 6.51, 20.656], [9.924, 7.474, 19.404], [4.558, 3.724, 23.074], [0.87, 6.238, 17.096], [7.986, 1.265, 20.692], [6.311, 10.39, 22.6], [1.058, 5.09, 24.546], [8.056, 10.344, 24.561], [8.061, 5.091, 24.547], [2.809, 5.139, 22.591], [8.115, 4.027, 20.893], [6.954, 1.181, 18.455], [2.891, 10.376, 20.468], [8.056, 2.286, 24.602], [2.226, 1.554, 19.515], [8.056, 7.531, 24.605], [3.934, 2.08, 14.682], [6.308, 6.386, 24.176], [7.957, 7.816, 19.019], [4.556, 2.284, 24.605], [1.059, 8.978, 23.087], [9.795, 4.714, 16.868], [8.17, 2.832, 19.201], [2.809, 2.61, 22.789], [9.809, 7.864, 22.795], [8.058, 8.978, 23.085], [9.807, 10.39, 22.605], [6.303, 5.314, 20.454], [6.308, 7.863, 22.794], [2.808, 10.391, 22.602], [9.808, 6.385, 24.177], [9.807, 1.143, 24.186], [2.808, 6.386, 24.176], [4.208, 9.764, 14.721], [9.868, 5.72, 20.593], [1.058, 2.287, 24.601], [9.606, 10.474, 20.469], [6.308, 1.139, 24.183], [10.025, 4.458, 19.035], [1.288, 7.657, 18.618], [2.824, 9.096, 18.998], [10.149, 1.807, 19.572], [1.106, 3.928, 20.894], [6.236, 6.625, 18.877], [0.591, 8.986, 17.278], [9.807, 2.611, 22.791], [4.562, 10.342, 24.558], [6.281, 9.21, 18.996], [4.559, 5.09, 24.547], [8.861, 9.855, 18.677], [1.256, 6.539, 20.618], [0.982, 9.67, 20.863], [4.599, 7.86, 19.078], [9.809, 5.139, 22.589], [6.306, 2.611, 22.79], [8.057, 3.726, 23.072], [2.809, 7.865, 22.794], [4.525, 3.931, 20.93], [4.499, 2.76, 19.107], [2.808, 1.141, 24.184], [8.052, 9.176, 20.968], [1.058, 7.531, 24.606], [8.57, 3.27, 17.317], [9.459, 1.269, 12.797], [4.345, 1.726, 17.363], [3.994, 0.839, 15.79], [8.491, 6.243, 17.596], [5.284, 9.467, 12.082], [6.419, 7.682, 14.861], [4.583, 8.089, 17.046], [0.1, 10.054, 14.544], [7.407, 6.502, 16.005], [5.311, 8.765, 15.659], [0.682, 4.519, 15.31], [1.182, 9.444, 15.738], [0.914, 2.042, 14.196], [4.601, 6.497, 20.759], [3.021, 6.568, 18.772], [5.928, 10.403, 16.258], [1.092, 2.974, 19.177], [6.261, 3.724, 19.067], [1.159, 3.75, 13.483], [7.601, 10.364, 17.287], [2.838, 3.942, 18.953], [1.965, 7.914, 15.195], [1.972, 6.069, 15.443], [2.262, 3.094, 12.221], [0.825, 3.122, 17.478], [3.399, 5.614, 16.163], [6.22, 5.378, 16.327], [2.28, 0.306, 16.136], [7.629, 8.459, 16.928]]}, "run_times": ["melt and quench of 2 cells with the learned potential PET-MAD, 64 runs (174 atoms): 3,781 to 7,024 s each on 4 vCPUs (AMD EPYC, Intel Xeon).", "r²SCAN relaxation, 128 runs (174 atoms): 132 to 1,080 s each on 16 vCPUs (AMD EPYC, Intel Xeon).", "HSE06 single point, 3 runs (174 atoms): 662 to 1,084 s each on 16 vCPUs (AMD EPYC, Intel Xeon)."]}